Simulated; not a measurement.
{"material": "amorphous SiO₂/largely crystalline HfO₂ with an oxide layer of 50% Pa and 50% Ti, at 3.6×10¹⁴ cations/cm²", "family": "thinner and thicker dipole layers between amorphous silica and largely crystalline hafnia", "design": {"dopant": "Pa", "codopant": "Ti", "share": 50, "cations": 4}, "added_cations_1e14_per_cm2": {"Pa": 1.81, "Ti": 1.81}, "method": "Learned potentials made this structure. NEP89 quenched the two films, and PET-MAD relaxed them, and then, with every mass set to 25 u, melted the middle of the stack at 5000 K, held it at 3200 K for 4.5 ps, cooled it to 1400 K in 9 ps and then to 100 K, and relaxed it. r²SCAN at 500 eV (PAW, Γ point, dipole correction) then relaxed it for up to 12 steps, towards 0.12 eV/Å. Atoms tagged 0 stayed where the potentials put them, and those tagged 2 moved as one body. The undoped stacks' and crystalline oxides' values were calculated beforehand in the DFT code, with the same PAW files. A threshold shift is the vacuum step of a blank, which is the same stack with a layer of HfO₂, less this stack's. The blank's layer has as many cations as this one. What HSE06 adds to the blank is taken from a blank with eight. No cell was tested for whether bonds still join the silica to the hafnia.", "check_against_measurements": "At this dose the method failed its check. With La, Al and Y, mean shifts from the blank were 0.165 V off, where predicting no shift gives 0.166, though the three came out in the measured order. From the stack with no layer, which wasn't the check's zero, they were 0.05 V off. The measured values were interpolated or scaled from other doses, and the other elements and quantities are unchecked at this one. No measured shift was compared for Pa. Measured with Ti alone, in other stacks: about +0.25 V for 1 nm of its oxide (Maeng et al., Applied Physics Letters 96, 082905, 2010).", "limits": "There is no silicon channel, gate metal or fixed charge, and the layer was put at the interface by hand. The potentials have no explicit long-range electrostatics. PET-MAD's energies favour large dipoles more than r²SCAN's do, so it probably exaggerates differences between layers. The slab's free faces can set its gap. The melt's height is fixed by an assumed volume for each oxide, which the added thickness mostly repeats.", "note": "This is one small glass. Its step scatters from glass to glass by 0.6 to 1.2 V, depending on the layer, so only the mean of many is a prediction. A state's shares are as the DFT code divides it among the atoms, and another division would give other shares.", "zero_of_the_shifts": "The blank only adds HfO₂ to HfO₂, which should shift nothing, yet its vacuum step lies 0.21 ± 0.05 V from that of the stack with no layer, for an unknown cause. So the zero of these shifts is unsure by about that much, and those from the blank were mostly more negative than the measured ones. This layer's mean shift is negative from the blank and positive from the stack with no layer, so the calculation doesn't show which way it moves a threshold.", "threshold_shift_of_all_cells_V": {"mean": -0.113, "standard_error": 0.058, "cells": 128, "mean_from_the_stack_with_no_layer": 0.1}, "r2SCAN": {"vacuum_step_hafnia_less_silica_eV": -1.321, "slab_gap_eV": 3.24, "highest_filled_state_shares": {"O": 0.94, "Si": 0.01, "Hf": 0.03, "Pa": 0.03, "Ti": 0.0}, "lowest_empty_state_shares": {"O": 0.1, "Si": 0.0, "Hf": 0.01, "Pa": 0.87, "Ti": 0.02}, "threshold_shift_V": 0.808, "largest_force_left_eV_per_angstrom": 0.306, "dopants": {"Pa": {"effective_coordination_number": 6.28, "oxygen_bond_angstrom": 2.228, "share_of_its_oxygens_on_Si": 0.5, "share_of_its_oxygens_on_Hf": 0.5}, "Ti": {"effective_coordination_number": 4.78, "oxygen_bond_angstrom": 1.906, "share_of_its_oxygens_on_Si": 0.0, "share_of_its_oxygens_on_Hf": 0.9}}, "Si_O_Si_bridges": 43, "oxygens_on_one_Si": 11, "O_O_bonds": 0}, "structure_from_the_learned_potentials": {"cell_angstrom": [10.5, 10.5, 28.0], "elements": "O O O Si O O Si O O Si Si Si O O Si Si O Si O Si O Si Si Si O O Si O Si O O O Si Si O O Si O O Si O O Si O O O O O O O O O O Si O Si Si O O Si O O O O O O O O Si O O O O Hf Hf O O O O O O O O Hf Hf O O Hf O O O Hf O O O O Hf Hf O O O O Hf O Hf O O O Hf O Hf Hf O O O O O Hf Hf Hf O O O Hf Hf O O Hf O Hf O O O Hf O Hf O O O O Hf O Hf O O O O O O O Pa O Ti O O Ti Pa", "tags": "0110111100111100010000100000110111010111101111010000110011100111100010102121122122212112121111111122221112222122121112211221221112222211211222111111111111111", "positions_angstrom": [[9.99, 1.163, 5.515], [8.276, 9.508, 10.673], [7.556, 7.685, 16.679], [6.334, 0.602, 7.304], [10.315, 8.293, 9.427], [8.236, 5.195, 12.436], [9.95, 5.804, 14.217], [0.327, 9.41, 11.571], [8.33, 4.993, 8.007], [7.31, 4.896, 9.271], [0.277, 1.868, 9.462], [3.637, 7.706, 9.517], [9.36, 1.552, 10.162], [0.904, 3.129, 10.258], [10.016, 8.405, 7.895], [2.273, 7.023, 7.125], [2.165, 5.665, 6.226], [7.941, 6.484, 11.592], [5.89, 4.426, 8.591], [10.462, 2.546, 6.304], [2.137, 4.033, 8.296], [7.879, 7.685, 6.081], [4.112, 3.441, 12.257], [8.198, 4.75, 6.39], [9.816, 9.944, 7.394], [5.176, 10.099, 6.752], [4.969, 8.501, 6.974], [7.59, 0.715, 6.286], [8.148, 2.301, 10.942], [7.274, 6.243, 10.133], [8.616, 7.689, 7.519], [4.108, 2.041, 13.152], [2.002, 5.574, 12.535], [9.631, 8.678, 10.819], [2.608, 6.528, 8.65], [7.835, 3.682, 10.186], [9.007, 10.452, 6.069], [4.919, 8.32, 13.342], [3.549, 3.36, 10.684], [6.931, 10.306, 10.278], [2.298, 0.054, 12.352], [3.49, 7.952, 6.53], [5.386, 8.126, 11.814], [9.319, 7.28, 11.516], [6.876, 1.289, 10.888], [2.993, 4.372, 13.019], [8.546, 9.016, 5.318], [0.45, 5.45, 12.989], [6.987, 0.029, 8.669], [0.841, 7.789, 7.174], [8.214, 6.169, 5.547], [1.482, 3.083, 5.943], [4.441, 7.192, 10.857], [1.972, 0.035, 13.975], [6.249, 7.796, 6.236], [5.566, 3.624, 7.192], [2.212, 4.047, 9.975], [6.84, 7.463, 12.317], [1.295, 0.612, 9.79], [2.477, 4.132, 6.711], [10.492, 2.224, 7.886], [8.443, 2.491, 12.508], [3.357, 10.006, 14.717], [2.676, 8.924, 10.113], [6.041, 9.534, 15.465], [5.664, 2.043, 7.504], [4.088, 3.887, 6.564], [4.992, 8.235, 8.563], [1.7, 10.005, 10.924], [6.736, 4.058, 6.143], [1.998, 5.42, 10.884], [9.41, 3.754, 5.96], [3.424, 0.332, 20.669], [8.694, 0.58, 18.506], [2.011, 5.588, 21.154], [9.513, 10.242, 16.758], [1.44, 3.877, 16.952], [8.632, 2.09, 22.633], [8.634, 9.086, 22.634], [7.72, 9.146, 18.939], [0.896, 0.339, 20.868], [6.147, 3.84, 20.869], [0.574, 9.09, 22.68], [5.645, 5.186, 16.333], [9.928, 0.338, 22.261], [9.284, 4.472, 14.816], [0.949, 9.352, 14.496], [2.012, 9.088, 21.154], [4.34, 5.265, 17.905], [8.633, 5.59, 22.636], [10.242, 7.734, 17.496], [8.325, 3.846, 18.45], [4.935, 3.825, 15.125], [3.931, 2.502, 17.077], [7.163, 4.04, 16.887], [2.304, 2.034, 19.121], [3.484, 7.26, 18.517], [2.998, 3.758, 18.357], [8.675, 7.333, 20.676], [3.382, 9.086, 22.627], [8.676, 0.334, 20.677], [0.574, 2.09, 22.681], [6.83, 7.822, 14.608], [6.77, 5.73, 14.665], [8.495, 7.2, 18.431], [6.148, 0.341, 20.868], [3.423, 3.836, 20.67], [0.895, 3.838, 20.866], [4.676, 7.338, 22.255], [9.684, 5.364, 18.109], [7.264, 9.09, 21.161], [2.01, 2.09, 21.153], [4.4, 10.414, 17.647], [5.822, 2.089, 22.682], [2.051, 5.659, 18.945], [4.979, 7.088, 15.624], [7.479, 2.103, 19.129], [4.675, 0.338, 22.254], [9.928, 3.838, 22.26], [3.384, 7.918, 14.773], [9.758, 2.292, 17.983], [0.897, 7.338, 20.867], [6.149, 7.34, 20.87], [0.861, 5.956, 17.207], [4.676, 3.838, 22.254], [5.822, 5.588, 22.682], [0.487, 6.488, 15.323], [9.947, 8.57, 15.551], [6.597, 1.697, 14.723], [7.262, 2.09, 21.16], [3.381, 2.087, 22.624], [3.382, 5.59, 22.625], [0.575, 5.588, 22.68], [9.928, 7.338, 22.259], [5.652, 3.927, 12.398], [6.112, 9.347, 17.414], [3.425, 7.334, 20.669], [2.382, 9.025, 19.022], [1.707, 1.497, 14.649], [8.673, 3.837, 20.677], [7.263, 5.589, 21.162], [5.822, 9.091, 22.682], [0.509, 1.979, 16.345], [7.366, 5.628, 19.057], [8.965, 7.148, 14.268], [1.616, 0.555, 17.178], [2.582, 6.914, 13.28], [9.308, 1.771, 15.23], [8.373, 9.474, 14.524], [7.2, 0.613, 17.168], [7.384, 3.782, 13.826], [5.714, 9.469, 10.964], [7.989, 0.562, 15.421], [5.277, 7.858, 18.396], [2.541, 7.294, 16.696], [2.843, 0.26, 18.476], [4.41, 1.739, 15.196]]}, "structure_after_r2SCAN": {"cell_angstrom": [10.5, 10.5, 28.0], "elements": "O O O Si O O Si O O Si Si Si O O Si Si O Si O Si O Si Si Si O O Si O Si O O O Si Si O O Si O O Si O O Si O O O O O O O O O O Si O Si Si O O Si O O O O O O O O Si O O O O Hf Hf O O O O O O O O Hf Hf O O Hf O O O Hf O O O O Hf Hf O O O O Hf O Hf O O O Hf O Hf Hf O O O O O Hf Hf Hf O O O Hf Hf O O Hf O Hf O O O Hf O Hf O O O O Hf O Hf O O O O O O O Pa O Ti O O Ti Pa", "tags": "0110111100111100010000100000110111010111101111010000110011100111100010102121122122212112121111111122221112222122121112211221221112222211211222111111111111111", "positions_angstrom": [[9.99, 1.163, 5.515], [8.215, 9.468, 10.649], [6.876, 7.417, 16.502], [6.334, 0.602, 7.304], [10.246, 8.197, 9.432], [8.34, 5.281, 12.64], [9.635, 5.718, 13.855], [0.279, 9.478, 11.463], [8.33, 4.993, 8.007], [7.31, 4.896, 9.271], [0.235, 1.848, 9.447], [3.61, 7.691, 9.449], [9.332, 1.563, 10.195], [0.909, 3.059, 10.261], [10.016, 8.405, 7.895], [2.273, 7.023, 7.125], [2.165, 5.665, 6.226], [7.936, 6.476, 11.655], [5.89, 4.426, 8.591], [10.462, 2.546, 6.304], [2.137, 4.033, 8.296], [7.879, 7.685, 6.081], [4.006, 3.479, 12.322], [8.198, 4.75, 6.39], [9.816, 9.944, 7.394], [5.176, 10.099, 6.752], [4.969, 8.501, 6.974], [7.59, 0.715, 6.286], [8.117, 2.32, 10.975], [7.352, 6.207, 10.175], [8.616, 7.689, 7.519], [3.749, 2.162, 13.278], [1.856, 5.599, 12.39], [9.582, 8.675, 10.804], [2.608, 6.528, 8.65], [7.803, 3.677, 10.18], [9.007, 10.452, 6.069], [4.701, 8.316, 13.167], [3.509, 3.365, 10.729], [6.898, 10.308, 10.268], [2.282, 0.09, 12.149], [3.49, 7.952, 6.53], [5.274, 8.113, 11.69], [9.282, 7.342, 11.63], [6.875, 1.265, 10.932], [3.0, 4.597, 12.978], [8.546, 9.016, 5.318], [0.334, 5.26, 12.811], [6.987, 0.029, 8.669], [0.841, 7.789, 7.174], [8.214, 6.169, 5.547], [1.482, 3.083, 5.943], [4.387, 7.125, 10.763], [1.74, 0.106, 13.713], [6.249, 7.796, 6.236], [5.566, 3.624, 7.192], [2.188, 4.003, 9.958], [6.694, 7.402, 12.22], [1.237, 0.562, 9.618], [2.477, 4.132, 6.711], [10.492, 2.224, 7.886], [8.358, 2.647, 12.519], [3.103, 10.157, 14.548], [2.649, 8.917, 10.0], [5.864, 9.536, 15.171], [5.664, 2.043, 7.504], [4.088, 3.887, 6.564], [4.992, 8.235, 8.563], [1.664, 9.998, 10.77], [6.736, 4.058, 6.143], [1.902, 5.399, 10.761], [9.41, 3.754, 5.96], [2.851, 0.355, 20.267], [8.146, 0.612, 18.108], [1.439, 5.612, 20.752], [8.885, 10.105, 16.399], [0.99, 3.936, 16.581], [8.059, 2.114, 22.231], [8.061, 9.109, 22.232], [7.189, 9.149, 18.556], [0.324, 0.363, 20.466], [5.575, 3.864, 20.467], [0.002, 9.113, 22.278], [5.523, 5.403, 16.354], [9.355, 0.362, 21.859], [9.306, 4.456, 14.866], [0.834, 9.296, 14.182], [1.44, 9.112, 20.752], [3.879, 5.247, 17.574], [8.06, 5.614, 22.234], [9.719, 7.689, 17.03], [8.056, 3.819, 18.116], [4.984, 3.663, 15.365], [3.262, 2.416, 16.802], [7.145, 4.084, 16.414], [1.707, 2.065, 18.738], [2.897, 7.314, 18.149], [2.497, 3.805, 18.017], [8.103, 7.357, 20.274], [2.81, 9.11, 22.225], [8.103, 0.358, 20.275], [0.001, 2.113, 22.279], [6.499, 7.719, 14.378], [6.383, 5.67, 14.468], [8.07, 7.162, 18.11], [5.576, 0.365, 20.466], [2.85, 3.859, 20.268], [0.322, 3.862, 20.464], [4.103, 7.362, 21.853], [9.315, 5.429, 17.963], [6.691, 9.113, 20.759], [1.438, 2.113, 20.751], [3.932, 10.435, 17.186], [5.249, 2.112, 22.28], [1.525, 5.7, 18.534], [4.552, 7.122, 15.416], [6.985, 2.168, 18.731], [4.102, 0.361, 21.852], [9.355, 3.862, 21.858], [2.994, 8.012, 14.509], [9.327, 2.242, 17.614], [0.324, 7.362, 20.465], [5.576, 7.364, 20.468], [0.361, 5.928, 16.721], [4.103, 3.862, 21.852], [5.25, 5.612, 22.28], [0.233, 6.617, 14.848], [9.701, 8.562, 15.135], [6.3, 1.558, 14.293], [6.69, 2.113, 20.758], [2.808, 2.11, 22.222], [2.81, 5.614, 22.223], [0.003, 5.611, 22.278], [9.355, 7.361, 21.858], [5.595, 3.797, 12.501], [5.618, 9.284, 17.122], [2.852, 7.358, 20.267], [1.846, 9.114, 18.593], [1.087, 1.489, 14.229], [8.1, 3.861, 20.275], [6.69, 5.613, 20.76], [5.249, 9.114, 22.28], [0.039, 2.188, 15.82], [6.798, 5.586, 18.565], [8.577, 7.056, 14.243], [1.024, 0.629, 16.735], [2.275, 7.06, 12.965], [8.726, 1.82, 15.013], [8.108, 9.396, 14.08], [6.614, 0.668, 16.818], [7.207, 3.642, 14.017], [5.65, 9.464, 10.89], [7.568, 0.34, 15.1], [4.692, 7.901, 18.126], [2.046, 7.34, 16.331], [2.277, 0.364, 17.975], [4.356, 1.629, 15.227]]}, "run_times": ["melt and quench of 2 cells with the learned potential PET-MAD, 64 runs (157 atoms): 2,881 to 5,072 s each on 4 vCPUs (AMD EPYC, Intel Xeon).", "r²SCAN relaxation, 128 runs (157 atoms): 194 to 1,286 s each on 16 vCPUs (AMD EPYC, Intel Xeon).", "HSE06 single point, 4 runs (157 atoms): 409 to 692 s each on 16 vCPUs (AMD EPYC)."]}